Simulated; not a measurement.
{"material": "amorphous Al₆₄Zr₂₇Si₉ oxide", "family": "amorphous high-κ oxides", "design": {"base": "Al", "second": "Si", "second_percent": 9, "third": "Zr", "third_percent": 27, "fourth": null, "fourth_percent": 0, "nitrogen": 0}, "nominal_atomic_percent": {"Al": 23.88, "O": 62.69, "Si": 3.36, "Zr": 10.07}, "method": "The learned potential PET-MAD-S 1.6 cooled 6 melts of about 100 atoms (starting temperature 2800 to 4100 K) at 62 to 91 K/ps, with its pressure corrected to DFT's, to 45% of their starting temperature, and then to 300 K in a few ps. r²SCAN+rVV10 then relaxed each glass's atoms and volume at 0 K. Springs kept the hot anions from pairing. So fast a quench leaves more disorder than a real glass has, and the composition may really crystallise or unmix. VASP then calculated the cells in r²SCAN+rVV10 at one k-point, without spin. A cell counts as relaxed if no force is over 0.15 eV/Å. A learned potential proposes how the ions follow a strain or a field, and directions in which it slides are pinned. That can leave one cell's modulus a fifth too high. The moduli are Voigt's averages, an upper bound. Neighbours are counted within 1.32 times the cation's usual distance to its three nearest anions, and their means are over the cations. The mean bond length averages each kind of bond's median. The formation energy is from the elements' crystals and molecules, whose runs had their own cutoff and k-meshes, with no correction. The electrons' responses are plain r²SCAN's. The spectrum is of independent electrons on a finer mesh, with the empty bands raised by HSE06's shift. Tauc's line is fitted where α is 30,000 to 200,000 per cm, and no gap is given where it ends well below the cells' lowest transitions. The index is at 633 nm, from ε∞ in a finite field, with that spectrum's dispersion.", "check_against_measurements": {"summary": "Against measurements on dense films and bulk glasses of oxides and oxynitrides, this method's mean error, and its root-mean-square error in a change, were: density 1% low and 5% (45 cases); Young's modulus 18% low and 21% (29 cases); index 1% high and 3% (34 cases); dielectric constant κ 3% low and 37% (76 cases); Tauc gap 13% low and 23% (31 cases, and 1 with no value). Over amorphous materials of all sorts, they were 1% high and 2% for 50 bond lengths, and 1% high and 13% for 53 coordination numbers. No formation energy or thermal conductivity was compared.", "properties": {"density": {"bar": "met", "least_change_taken_as_resolved": "12%"}, "Young's modulus": {"bar": "missed, with an error in a change of 21% (23% among films), against a bar of 11% and 64% for predicting no change", "least_change_taken_as_resolved": "26%"}, "refractive index": {"bar": "missed, with an error in a change of 4.1% among films, against a bar of 3.5% and 19% for predicting no change", "least_change_taken_as_resolved": "7%"}, "dielectric constant κ": {"bar": "missed, with an error in a change of 37% (45% among films), against a bar of 15% and 90% for predicting no change", "least_change_taken_as_resolved": "57%"}, "Tauc gap": {"bar": "missed, with an error in a change of 23%, against a bar of 9% and 39% for predicting no change", "least_change_taken_as_resolved": "26%"}, "mean bond length": {"bar": "missed, with an error in a change of 2.7% among films, against a bar of 2% and 22% for predicting no change", "least_change_taken_as_resolved": "4%"}, "mean coordination number": {"bar": "missed, with an error in a change of 13% (15% among films), against a bar of 10% and 69% for predicting no change", "least_change_taken_as_resolved": "17%"}}}, "density_g_per_cm3": {"mean": 3.918, "standard_error": 0.045, "cells": 6}, "youngs_modulus_gpa": {"mean": 152.846, "standard_error": 4.228, "cells": 6}, "refractive_index": {"mean": 1.831, "standard_error": 0.006, "cells": 4}, "static_dielectric_constant": {"mean": 11.901, "standard_error": 0.46, "cells": 4}, "tauc_gap_ev": {"mean": 5.546, "standard_error": 0.029, "cells": 4}, "mean_coordination": {"mean": 5.147, "standard_error": 0.063, "cells": 6}, "mean_bond_length_angstrom": {"mean": 1.916, "standard_error": 0.007, "cells": 6}, "formation_energy_ev_per_atom": {"mean": -3.319, "standard_error": 0.005, "cells": 6}, "reuss_lower_bound_on_youngs_modulus_gpa": 139.001, "neighbours": {"Al": {"O": {"number": 4.688, "median_distance_angstrom": 1.815}}, "O": {"Al": {"number": 1.786, "median_distance_angstrom": 1.815}, "Si": {"number": 0.217, "median_distance_angstrom": 1.644}, "Zr": {"number": 1.061, "median_distance_angstrom": 2.143}}, "Si": {"O": {"number": 4.1, "median_distance_angstrom": 1.644}}, "Zr": {"O": {"number": 6.574, "median_distance_angstrom": 2.143}}}, "spectrum": {"note": "Near and below the gap it includes the defect states that so fast a quench leaves.", "photon_energy_ev": [4.5, 5.0, 5.5, 6.0, 6.5, 7.0, 7.5, 8.0, 8.5], "epsilon_2": [0.0, 0.0, 0.011, 0.187, 0.678, 1.405, 2.097, 2.514, 2.803]}, "notes_on_the_results": {"remarks": ["HSE06's highest filled and lowest empty levels at Γ, which may be a defect's, lie 5.24, 5.34, 5.47, 5.43 eV apart in the cells. It puts the six levels on each side of the gap 1.20 eV further apart, on average, than r²SCAN does.", "Tauc's line is fitted to the cells' mean r²SCAN spectrum of independent electrons, raised by that much, where α is 30,000 to 200,000 cm⁻¹. α first reaches 10,000 cm⁻¹ at 5.80 eV and 100,000 cm⁻¹ at 6.50 eV.", "The cells' own indices are 1.845, 1.821, 1.837, 1.823, and those cells' mean density is 3.893 g/cm³."]}, "run_times": ["melt and quench on the learned potential PET-MAD-S 1.6 (with VASP's single points, to correct its pressure), 6 runs (99 to 102 atoms): 3,055 to 7,072 s each on 4 vCPUs (AMD EPYC, Intel Xeon).", "r²SCAN+rVV10 relaxation in VASP, 6 runs (99 to 102 atoms): 198 to 632 s each on 16 vCPUs (AMD EPYC, Intel Xeon).", "r²SCAN response to a field in VASP, 4 runs (99 to 102 atoms): 612 to 1,615 s each on 16 vCPUs (AMD EPYC, Intel Xeon).", "r²SCAN+rVV10 force constants in VASP, 4 runs (99 to 102 atoms): 602 to 703 s each on 16 vCPUs (AMD EPYC).", "r²SCAN+rVV10 elastic constants in VASP, 6 runs (99 to 102 atoms): 716 to 1,384 s each on 16 vCPUs (AMD EPYC).", "HSE06 levels in VASP, 4 runs (99 to 102 atoms): 139 to 316 s each on 16 vCPUs (AMD EPYC).", "r²SCAN optical spectrum in VASP, 4 runs (99 to 102 atoms): 495 to 837 s each on 16 vCPUs (AMD EPYC)."]}